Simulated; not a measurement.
{"formula": "ScOsGe2", "space_group": "Pbam", "property": "relaxed structure and formation energy", "method": {"name": "r²SCAN", "program": "dft", "known_error": "On alloys and other crystals with few anions or none in our tests, it missed measured formation enthalpies by 0.05 eV per atom and volumes by 1.5% on average. Its competing phases and elements may have used any of our builds. Put on one zero, their energies agreed within 0.13 meV per atom in nine of ten, but about one magnetic run in fifty ended in another state."}, "notes": ["The values with spin–orbit coupling rest on a further run, with no atom moved. All the others leave it out.", "The hull is built from a list of measured and predicted phases of these elements, in the same method. Most of those were relaxed by a learned potential and then loosely by DFT, which in a few left the potential's cell as it was.", "In our tests the cohesive energies of 22 transition metals missed by 0.4 eV per atom on average, and a compound carries its elements' errors in proportion.", "The states at the Fermi level are averaged over about 0.1 eV.", "A label such as Sc1 counts that element's sites, in the structure's order.", "The formation energy is relative to hcp Sc (ferromagnetic in r²SCAN, unlike the real metal; the moments lower that metal by about 40 meV per Sc atom), hcp Os and diamond Ge.", "Our list of phases has no other structure of this formula, so none was compared."], "structure": {"cell": {"a": 9.309, "b": 10.375, "c": 8.147}, "sites": [["Sc", "4g", 0.1641, 0.1777, 0], ["Sc", "8i", 0.1792, 0.4484, 0.2453], ["Os", "4e", 0, 0, 0.2473], ["Os", "8i", 0.0862, 0.7359, 0.2494], ["Ge", "4g", 0.0351, 0.6148, 0], ["Ge", "4g", 0.1343, 0.8969, 0], ["Ge", "4h", 0.0311, 0.6161, 0.5], ["Ge", "4h", 0.1305, 0.8995, 0.5], ["Ge", "8i", 0.1626, 0.1792, 0.3465]], "relaxed_in": "r²SCAN", "before_relaxation": {"source": "a calculated one from the Materials Project", "space_group": "Pbam", "cell": {"a": 9.381, "b": 10.415, "c": 8.204}, "sites": [["Sc", "4g", 0.1649, 0.1777, 0], ["Sc", "8i", 0.1765, 0.4492, 0.2408], ["Os", "4e", 0, 0, 0.2479], ["Os", "8i", 0.0905, 0.7378, 0.2493], ["Ge", "4g", 0.036, 0.6173, 0], ["Ge", "4g", 0.1337, 0.8987, 0], ["Ge", "4h", 0.0413, 0.6153, 0.5], ["Ge", "4h", 0.1361, 0.9037, 0.5], ["Ge", "8i", 0.1593, 0.1807, 0.3464]]}}, "values": {"formation_energy_eV_per_atom": -0.555, "energy_above_hull_meV_per_atom": 0, "cohesive_energy_eV_per_atom": 5.53, "band_gap_eV": 0.0, "states_at_fermi_level_per_eV_per_atom": 0.36, "unenhanced_sommerfeld_coefficient_mJ_per_K2_per_mol_of_atoms": 0.85, "density_g_per_cm3": 9.63, "volume_Å3_per_atom": 16.39, "magnetic_order": "none", "formation_energy_with_spin_orbit_eV_per_atom": -0.547, "band_gap_with_spin_orbit_eV": 0.0, "states_at_fermi_level_with_spin_orbit_per_eV_per_atom": 0.36, "dimensions_of_bonding": 3, "is_polar": false, "nearest_neighbours_Å": {"Os–Ge": 2.44, "Ge–Ge": 2.47, "Sc–Ge": 2.7}, "neighbours": {"Sc1": "7 Ge at 2.82 to 2.95 Å, 6 Os (2 at 3.13, 2 at 3.15 and 2 at 3.22 Å) and 4 Sc (2 at 3.43 and 2 at 3.45 Å)", "Sc2": "8 Ge at 2.70 to 3.04 Å, 4 Os at 3.03 to 3.12 Å and 3 Sc (1 at 3.43, 1 at 3.45 and 1 at 3.50 Å)", "Os1": "6 Ge (2 at 2.53, 2 at 2.60 and 2 at 2.61 Å), 2 Os at 2.86 Å and 4 Sc (2 at 3.03 and 2 at 3.13 Å) [distorted icosahedron]", "Os2": "6 Ge at 2.44 to 2.69 Å, 1 Os at 2.86 Å and 5 Sc at 3.10 to 3.22 Å [distorted icosahedron]", "Ge1": "2 Os at 2.44 Å, 2 Ge at 2.47 and 3.07 Å and 6 Sc at 2.84 to 2.96 Å", "Ge2": "4 Os (2 at 2.60 and 2 at 2.67 Å), 5 Sc at 2.70 to 2.95 Å and 1 Ge at 3.07 Å", "Ge3": "2 Os at 2.44 Å, 4 Ge (1 at 2.48, 2 at 3.05 and 1 at 3.08 Å) and 4 Sc (2 at 2.93 and 2 at 3.04 Å)", "Ge4": "4 Os (2 at 2.61 and 2 at 2.69 Å), 2 Sc at 2.78 Å and 8 Ge at 3.08 to 3.24 Å", "Ge5": "6 Ge (1 at 2.50 and 5 at 3.05 to 3.24 Å), 3 Os (1 at 2.53, 1 at 2.54 and 1 at 2.60 Å) and 3 Sc (1 at 2.82, 1 at 2.92 and 1 at 2.93 Å) [distorted icosahedron]"}, "lowest_mixture_of_other_formulas": [{"formula": "ScOsGe", "space_group": "P-62m", "share_of_atoms": 0.75, "formation_energy_eV_per_atom": -0.695, "structure_is_from": "the Materials Project"}, {"formula": "Ge", "share_of_atoms": 0.25}], "energy_above_that_mixture_meV_per_atom": -34}, "notes_on_the_results": {"notes": ["DFT reaches this structure both by itself and after a learned potential has taken the relaxation's first steps. No distortion of lower symmetry was looked for, except any that an order of spins or orbitals brings, so the crystal may be unstable against one.", "The relaxed crystal is itself among the listed phases, one from the Materials Project, and the Materials Project or the COD lists a sample in its space group.", "No lower state came from starting with parallel or opposed spins."]}, "run_times": {"relaxation_and_ground_state": ["The learned potential PET-MAD, first guess at the structure, which DFT may not use (48 atoms): 14 s on 4 vCPUs (AMD EPYC).", "r²SCAN single point, 16 runs: from 14 s (48 atoms, 3×3×3 k-mesh, spin-polarised) to 3.6 min (48 atoms, 54 k-points, spin-polarised, light settings) on 16 vCPUs, summing to 21 min.", "r²SCAN relaxation, 2 runs (48 atoms): 55 s (24 k-points, 5 steps) and 73 s (54 k-points, 6 steps) on 16 vCPUs (Intel Xeon).", "r²SCAN single point with band energies (48 atoms, 72 k-points, bands at 63 k-points): 2.1 min on 16 vCPUs (Intel Xeon).", "r²SCAN single point with density of states (48 atoms, 36 k-points, 288-point k-mesh for the density of states): 1.8 min on 16 vCPUs (Intel Xeon).", "r²SCAN+SOC single point with density of states (48 atoms, 36 k-points, 288-point k-mesh for the density of states): 5.2 min on 16 vCPUs (Intel Xeon).", "Together these used 8.6 vCPU-hours."]}}